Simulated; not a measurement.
{"film": "amorphous In–Ga–Zn oxide (In:Ga:Zn = 4:1:1)", "defect": "one added H", "method": "Plane-wave PAW DFT in VASP 6.6.1, with the potentials In_d, Ga_d_GW, Zn, O and H, at 450 eV, in a periodic amorphous cell of about 72 metal atoms, made self-consistent at the one k-point (¼, ¼, ¼). Each run begins with a rough one in PBEsol, which in a charged cell gives a BRMIX warning, as it starts from neutral atoms. Every run is a single point at a structure that r²SCAN relaxed in our DFT code, in a cell that a learned potential had quenched. A defect's structure is a minimum from a search about one site. It needn't be the lowest there, nor its charge the stable one. The cell has one defect for about 100 O, and a uniform background cancels any charge. Its O are matched to the perfect film's by the least movement, which also names any vacant site, and a distance from the defect is from the nearest of that site and its H. r²SCAN and LAK are meta-GGAs, and HSE06 is a screened hybrid. A quadrupole coupling, as NMR sees it, is C_Q = eQV_zz/h, where V_zz is the largest principal value in size of the electric field gradient at the nucleus, with the atoms at rest and no spin. η is that tensor's asymmetry, from 0 to 1, and near 1 the sign of C_Q means little. Q is 2.85783 for ²H, −25.58 for ¹⁷O, 772 for ¹¹⁵In, 107 for ⁷¹Ga and 122 for ⁶⁷Zn, in mb (Pyykkö, Mol. Phys. 116, 1328, 2018), the last good to 8%. The cores are frozen, so their polarisation is left out. The atoms described are any H, any hydroxyl's O, the nearest metal to any H on metal and, where electrons are trapped, the nearby metal or pair of metals whose spheres gain most s electrons in r²SCAN. Beside an H, those must also match the metals that hold the electrons in our DFT code. If that leaves no O or no metal, the most changed one is added, which is that within 4 Å whose 1s level the defect moves most, up or down. In, Ga and Zn count as bonded to O within 2.65, 2.35 and 2.5 Å, and to H within 2.45, 2.2 and 2.25, and H to O within 1.3.", "film's_making": "The film is modelled by 7 cubic, periodic and stoichiometric cells of 174 atoms, with no surface and no hydrogen of their own. A learned potential cooled each from a melt, at 10 K/ps from 1,900 to 700 K, at no pressure. 1 more of this film's cells was dropped for beginning to crystallise. r²SCAN relaxed the cells to zero pressure, though a cube keeps a shear stress of about 1 GPa, and aged them: it put a vacancy (neutral, and +2) or a proton at each O, or a hydride beside each metal atom, relaxed, undid that and relaxed again, and kept any form that was over 0.04 eV lower with no O–O or metal–metal bond. A wider search can still find lower ones. A sputtered or ALD film isn't made so, and its structure may differ.", "known_errors": "Against PySCF's r²SCAN with all electrons in 11 small molecules, the gradients at In, Ga and Zn were on average 10 to 12% too small with the usual potentials, and 2 to 4% with semicore ones, which free the next s and p shells. With either they were about 4% too small at O, and 3% too large at H. In four cells of amorphous InGaZnO₄, semicore potentials raised In's by 10%, Ga's by 9% and Zn's by 4%. No value here is corrected for that. In five defects' cells with the usual potentials, a cutoff of 600 eV or four k-points moved an element's in r²SCAN by under 1% on average. No larger cell was tried, and no second code has repeated a film.", "lab_check": "Against seven measured couplings of Zn, Ga and O in crystalline oxides and hydroxides, r²SCAN's median miss was 20%, which misses our bar of 15%, LAK's 20% and HSE06's 18%. r²SCAN's were 20 to 26% too small at three Ga, 43% at the one Zn, and up to 17% too large at three O. With semicore potentials, which we tried afterwards, its median miss was 18%. We found none at In or H, or in a film.", "series": "Quadrupole couplings: added H atoms in amorphous In–Ga–Zn oxide (In:Ga:Zn = 4:1:1)", "cell": {"name": "cell 5, site 151", "atoms_with_no_defect": "In48 Ga12 Zn12 O102", "side_Å": 13.17, "film's_density_g/cm³": 6.37}, "charge": "+1", "hydrogen_is": "a hydroxyl", "atoms_within_4_Å_of_the_defect_or_described_below,_by_their_numbers_in_this_cell,_xyz_in_Å": "H 174: 0.00 0.00 0.00; O 132: 0.36 0.52 -0.80; O 151: -0.64 -0.93 1.13; In 37: 1.18 -1.36 -1.74; In 28: -1.67 0.73 -1.86; In 42: 0.60 2.58 -0.06; In 35: 0.22 0.45 2.63; O 133: -0.78 2.13 1.55; Ga 58: -2.46 -1.07 0.90; O 97: -2.83 0.53 0.03; O 163: 1.86 1.50 1.65; O 150: -1.01 -1.28 -2.45; O 73: 1.44 -2.58 -0.11; In 38: 0.31 -2.82 1.67; O 109: -1.32 2.81 -1.36; O 144: 1.24 -1.49 2.91; Zn 64: 3.39 0.46 0.72; O 108: 3.28 -0.90 -1.14; O 154: -2.92 -2.50 -0.16; Ga 54: -2.68 2.48 1.24", "nuclei": [{"nucleus": "²H of atom 174", "is": "a hydroxyl's H", "neighbours_(and_how_many_O_each_metal_has)": "nearest O at 1.018 and 1.60 Å; its O has In at 2.21 Å (6 O), In at 2.25 Å (6 O), In at 2.30 Å (6 O)", "C_Q_MHz": {"r²SCAN": 0.155, "LAK": 0.152, "HSE06": 0.155}, "η": {"r²SCAN": 0.06, "LAK": 0.06, "HSE06": 0.06}}, {"nucleus": "¹⁷O of atom 132", "is": "a hydroxyl's O", "neighbours_(and_how_many_O_each_metal_has)": "In at 2.21 Å (6 O), In at 2.25 Å (6 O), In at 2.30 Å (6 O); H at 1.018 Å", "from_the_defect_Å": 1.02, "in_the_perfect_film": "In at 2.06 Å (6 O), In at 2.06 Å (5 O), In at 2.20 Å (6 O)", "moved_from_there_Å": 0.53, "in_the_perfect_film_in_r²SCAN": {"C_Q_MHz": 5.01, "η": 0.57}, "C_Q_MHz": {"r²SCAN": -3.57, "LAK": -3.92, "HSE06": -3.5}, "η": {"r²SCAN": 0.7, "LAK": 0.58, "HSE06": 0.76}}, {"nucleus": "¹¹⁵In of atom 42", "is": "the most changed metal within 4 Å", "neighbours": "O at 2.14, 2.16, 2.16, 2.21, 2.34 and 2.39 Å; nearest metal Zn at 3.07 Å", "from_the_defect_Å": 2.65, "in_the_perfect_film": "O at 2.06, 2.14, 2.17, 2.18, 2.37 and 2.43 Å; nearest metal Zn at 3.07 Å", "moved_from_there_Å": 0.03, "in_the_perfect_film_in_r²SCAN": {"C_Q_MHz": 319, "η": 0.48}, "C_Q_MHz": {"r²SCAN": 243, "LAK": 240, "HSE06": 254}, "η": {"r²SCAN": 0.5, "LAK": 0.5, "HSE06": 0.51}}], "other_atoms_within_4_Å": {"columns": "the atom (and its neighbours), its distance from the defect in Å, C_Q in MHz in the perfect film in r²SCAN, the same here in r²SCAN, LAK and HSE06, and η here in r²SCAN", "rows": ["O 151 (In2Ga) 1.60 3.71 2.61 2.38 2.79 0.86", "In 37 (6 O, was 5 O) 2.50 -227 -317 -317 -332 0.28", "In 28 (6 O) 2.60 77 -70 -71 -75 0.47", "In 35 (6 O) 2.68 -90 -106 -106 -112 0.81", "O 133 (In3Ga) 2.75 -2.11 -2.29 -2.24 -2.33 0.62", "Ga 58 (4 O) 2.83 6.5 -7.4 -7.5 -7.8 0.49", "O 97 (In2Ga2) 2.88 -0.91 1.03 0.94 1.15 0.65", "O 163 (In2GaZn) 2.90 -2.34 -2.04 -2.03 -2.07 0.32", "O 150 (In3Zn) 2.95 -0.91 -0.47 -0.44 -0.52 0.55", "O 73 (In4) 2.96 -1.62 1.25 1.09 1.38 0.94", "In 38 (5 O) 3.29 -172 185 182 194 0.77", "O 109 (In3Zn) 3.39 1.40 1.69 1.55 1.86 0.54", "O 144 (In2Ga) 3.49 -3.69 3.94 3.49 4.25 0.94", "Zn 64 (5 O) 3.50 18.0 -18.5 -18.8 -19.0 0.99", "O 108 (In3Zn) 3.58 -2.39 -1.83 -1.79 -1.92 0.29", "O 154 (In2GaZn) 3.85 -3.20 -3.39 -3.21 -3.52 0.75", "Ga 54 (5 O) 3.85 -11.0 -11.7 -11.9 -12.1 0.92"]}, "run_times": ["r²SCAN ground state, with core levels and field gradients, in VASP, 2 runs (174 to 175 atoms): 583 to 715 s each on 16 vCPUs (AMD EPYC).", "LAK ground state, with core levels and field gradients, in VASP (175 atoms): 812 s on 16 vCPUs (Intel Xeon).", "HSE06 ground state, with core levels and field gradients, in VASP (175 atoms): 3,555 s on 16 vCPUs (Intel Xeon)."]}